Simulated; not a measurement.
{"formula": "AlN", "space_group": "F-43m", "property": "point defect", "of": {"defect": "O on N's site"}, "method": {"name": "DD-RSH-CAM supercell at one k-point, with the atoms held where r²SCAN left them after a search in PBEsol, and corrected for its size", "program": "VASP 6.6.1, with our DFT code for the band gap and the permittivities, and pydefect 0.10.1 for the correction", "known_error": "Seventeen donors' levels were 0.19 eV from measured ones on average, but the six deeper than 0.1 eV were 0.4 off and the worst 1.7."}, "notes": ["Charges from +1 to −1 were calculated, in a supercell of 72 atoms whose images lie 9.8 Å apart. There, at one mean-value k-point, away from Γ, VASP relaxed eight defect structures with PBEsol, and then, with r²SCAN, the best at each charge that the defect held. A relaxation stops, often at its first step in the second functional, once it is predicted to gain under 4 meV more in the first or 8 meV in the second, and that gain is counted. One that runs out of steps may have up to 50 meV left. The size correction (after Kumagai and Oba) uses a static permittivity of 8.0.", "Only the nearest neighbours are listed, so longer bonds may be left out.", "A shallow level's depth isn't the hybrid's own, since the model takes its mass and permittivity from the study in r²SCAN.", "The remaining notes are on the crystal's structure and ground state.", "The gap in r²SCAN is typically 20 to 30% too narrow, by our tests."], "caution": "Some of these results are doubtful; see the notes after them.", "values": {"host_band_gap_eV": 5.57, "stable_charges": [1, 0], "transition_levels": [{"charges": "+1/0", "above_valence_band_eV": 5.49, "below_conduction_band_eV": 0.08, "kind": "shallow donor"}]}, "structure": {"cell": {"a": 4.37}, "sites": [["Al", "4a", 0, 0, 0], ["N", "4c", 0.25, 0.25, 0.25]], "relaxed_in": "r²SCAN", "starting_structure": "a calculated one from the Materials Cloud three-dimensional crystals database, as copied in the data set Massive Atomic Diversity"}, "ground_state": {"method": "r²SCAN", "program": "our DFT code", "energy_above_hull_meV_per_atom": 24, "magnetic_order": "none"}, "notes_on_the_results": {"notes": ["VASP then ran DD-RSH-CAM on three of the defect's structures and on the perfect cell, with the atoms held. Those are the states that were stable in r²SCAN or might become so, and the hybrid hasn't tested any other charge. The valence-band top is the perfect cell's highest level, moved by r²SCAN's step from its k-point to the true top, and the gap of 5.6 eV is DD-RSH-CAM's by our DFT code. DD-RSH-CAM's share of exact exchange falls from 100% at short range to 24% at long range, which is the inverse of the crystal's electronic permittivity, and is half way between at 0.3 Å.", "As the Fermi level rises through the gap, the defect's charge goes from +1 to 0. (+1/0) is shallow: no deeper state of its electron was found, and a hydrogen-like model with a calculated band mass of 0.37 free-electron masses binds it by roughly 0.079 eV. No negative state was found to be stable in the gap (though the crossing (+1/−1) lies only 0.15 eV inside the conduction band).", "Counting from the valence-band top, the study from r²SCAN's energies, in HSE06's gap of 4.6 eV, has (+1/0) shallow, about 0.079 eV from the conduction-band bottom by a hydrogen-like model.", "At a charge of +1, it has 4 Al at 1.96 Å, where N had 4 Al at 1.89 Å.", "In DD-RSH-CAM some of the charge is in a band at a charge of 0, so that state is left out.", "At a charge of −1 the extra electrons spread widely from each of the search's usual starting structures that settled in PBEsol, whose conduction band lies too low. So three distorted starting structures were relaxed again at a k-point where that band lies 0.99 eV higher. The lowest structure that kept those electrons localised was relaxed in r²SCAN at the usual k-point, and kept them there too.", "These further numbers aren't settled. A state at a charge of 0 isn't counted, since some of the charge is in a band. If it is counted, then by DD-RSH-CAM's own states, at +1, 0 and −1, (+1/0) lies 0.11 eV below the conduction-band bottom. The energy of so spread an electron depends on the cell. At its one k-point, the perfect crystal's lowest empty level lies 0.74 eV above the conduction-band bottom, and the electron gains up to 0.46 eV by exchange with itself.", "The remaining notes are on the crystal's structure and ground state.", "The crystal lies 24 meV per atom above another structure of this formula, a measured one (COD 9008860) in space group P6_3mc."]}, "run_times": {"this_property": ["Our DFT code, r²SCAN DFPT permittivity and Born charges with their ground state (2 atoms, 432 k-points, further k-points of its own for the field's response): 3 s on 4 vCPUs (AMD EPYC).", "Our DFT code, RPA@r²SCAN dielectric matrix at one q-point with its ground state (2 atoms, 16 k-points, 187 empty bands, 150 eV screening cutoff): 2 s on 4 vCPUs (AMD EPYC).", "Our DFT code, DD-RSH-CAM single point (2 atoms, 6×6×6 k-mesh): 3 s on 16 vCPUs (AMD EPYC).", "Our DFT code, DD-RSH-CAM's screened stand-in single point with band energies (2 atoms, 6×6×6 k-mesh, bands at 1 k-point): 7 s on 16 vCPUs (AMD EPYC).", "Our DFT code, r²SCAN single point (2 atoms, 432 k-points): 3 s on 4 vCPUs (Intel Xeon).", "Our DFT code, HSE06 single point with band energies (2 atoms, 6×6×6 k-mesh, bands at 1 k-point): 2 s on 16 vCPUs (Intel Xeon).", "Our DFT code, r²SCAN single point with band energies (2 atoms, 10×10×10 k-mesh, bands at 4 k-points): 6 s on 4 vCPUs (Intel Xeon).", "Our DFT code, r²SCAN DFPT Γ-point phonons, permittivity and Born charges with their ground state (2 atoms, 432 k-points, further k-points of its own for the field's response): 6 s on 4 vCPUs (Intel Xeon).", "pydefect, finite-size charge corrections, 10 runs: 2 to 3 s each on 4 vCPUs, summing to 24 s.", "Its runs, timed or not, include those on the perfect crystal, and the semilocal search for the defect's structures."]}}